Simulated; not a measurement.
{"formula": "NdNiSn", "space_group": "Pnma", "property": "orbital make-up of the electronic states", "method": {"name": "r²SCAN, with Löwdin's projections of the states", "program": "our DFT code", "known_error": "In our tests on 61 crystals, our DFT code and VASP agreed within 0.05 eV on a centre and 1 point on a share nine times in ten, but another choice of orbitals often changes a share by 10 to 60% of itself, and typically moves a centre by 0.1 eV, or by 0.3 for an early metal's d and 0.7 for a metal's p."}, "notes": ["Our DFT code projects the states on free atoms' orbitals, made orthogonal by Löwdin's method, and our own script averages over energy, so counts and shares are approximate.", "A shell's centre is the mean energy of the middle 80% of its filled states, over all its element's atoms, and its marks are the means around their 10% and 90% points. Its count includes its share of the bonds, so a formally empty shell has one too.", "Energies are from the Fermi level, and states are counted down to −12 eV, or −17 for Nd 5d, Sn 5s and Sn 5p. A shell may have gaps between its marks, so its centre is a mean and needn't be a level. Weight in a distant band can pull a mark far out, and the centre too.", "Densities of states are of both spins, and are converged to about 5%, except beside narrow peaks and in dips. Those at the Fermi level are averaged over about 0.1 eV, so beside a steep edge they take in its tail.", "The rest of the states lies in shells that aren't named, such as most elements' outer s, or in no orbital, as between the atoms. Most metals' empty p shells aren't projected on, so their neighbours' counts and shares take in part of that weight.", "The d shell of Nd is wide enough to take in part of the neighbours' states, so its weight in the filled states and at the Fermi level can be too high.", "These states are calculated without spin–orbit coupling, which would split Sn 5p.", "The remaining notes are on the crystal's structure and ground state.", "Nd is calculated as trivalent, with its 4f electrons held in the core, so their moment and levels are left out. Its PAW file is pslibrary's, regenerated with an added f projector that was set by agreement with VASP.", "The ground state's values with spin–orbit coupling are our DFT code's without it, plus the changes that VASP finds in r²SCAN, since our DFT code can't add it with our PAW files that hold 4f electrons in the core."], "caution": "The crystal's structure or ground state is in some doubt; see the notes after the results.", "values": {"filled_shells": {"Nd 5d": {"electrons_per_atom": 2.3, "centre_eV": -2.11, "lower_mark_eV": -6.1, "upper_mark_eV": -0.3}, "Ni 3d": {"electrons_per_atom": 8.9, "centre_eV": -1.53, "lower_mark_eV": -2.4, "upper_mark_eV": -0.7}, "Sn 5s": {"electrons_per_atom": 1.4, "centre_eV": -7.61, "lower_mark_eV": -8.5, "upper_mark_eV": -4.9}, "Sn 5p": {"electrons_per_atom": 3.0, "centre_eV": -2.38, "lower_mark_eV": -4.2, "upper_mark_eV": -0.4}}, "states_at_the_fermi_level_per_eV_per_atom": 0.78, "mean_states_per_eV_per_atom_in_ranges_from_the_fermi_level": {"−1.5 to 0 eV": 1.48, "−0.3 to 0 eV": 0.92, "0 to 0.3 eV": 0.49, "0 to 1.5 eV": 0.53}, "shares_at_the_fermi_level_percent": {"Ni 3d": 34, "Nd 5d": 33, "Sn 5p": 25, "Sn 5s": 1, "the rest": 7}, "states_at_the_fermi_level_per_eV_per_atom_of_its_element": {"Nd 5d": 0.77, "Ni 3d": 0.81, "Sn 5s": 0.029, "Sn 5p": 0.58}}, "structure": {"cell": {"a": 7.492, "b": 4.571, "c": 7.597}, "sites": [["Nd", "4c", -0.021, 0.25, 0.1968], ["Ni", "4c", 0.1875, 0.25, 0.5824], ["Sn", "4c", 0.3153, 0.25, 0.9089]], "relaxed_in": "r²SCAN", "starting_structure": "a measured one from the Crystallography Open Database"}, "ground_state": {"method": "r²SCAN", "program": "our DFT code", "energy_above_hull_meV_per_atom": 0, "magnetic_order_without_4f_moments": "none"}, "notes_on_the_results": {"notes": ["Within 1.5 eV of the Fermi level the density of states, per eV and atom and averaged over about 0.1 eV, is highest (3.83) at the lower end of that range. Within 1.5 eV of the Fermi level it is lowest (0.29) at +0.60 eV.", "The remaining notes are on the crystal's structure and ground state.", "Learned potentials relaxed some other structures of this formula and put them higher, and DFT didn't calculate them, so one may still be lower."]}, "run_times": {"this_property": ["Our DFT code, r²SCAN single point with density of states (12 atoms, 200 k-points, 1,134-point k-mesh for the density of states): 47 s on 16 vCPUs (AMD EPYC)."]}}